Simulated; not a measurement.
{"formula": "V3MoRh2", "space_group": "Cmmm", "property": "magnetic ordering temperature, exchange couplings and magnons", "method": {"name": "r²SCAN linear response, with a classical Monte Carlo", "program": "The DFT code and UppASD 6.0.2"}, "notes": ["The spins are turned slightly, with all the electrons free to relax, and the energy is mapped on E = −Σ J e·e over pairs of unit vectors, so a positive J favours parallel spins.", "The Curie–Weiss temperature is much rougher than an ordering temperature, and can have the wrong sign where couplings compete.", "A coupling's neighbours are the number of such pairs that an atom of its first site has, on average.", "An element's sites are numbered as they come in the structure.", "The remaining notes are on the crystal's structure and ground state.", "r²SCAN can give a metal moments that are too large, or that the real one lacks, and can choose the wrong order."], "values": {"curie_temperature_K": 386, "mean_field_temperature_K": 447, "curie_weiss_temperature_K": 442, "model_keeps_the_order": true, "magnon_bandwidth_meV": 357, "spin_wave_stiffness_meV_Å2": 947, "exchange_stiffness_pJ_per_m": 13, "mean_spins_with_what_they_induce_μB": {"V1": 1.24, "V2": 0.86}, "chief_couplings": [{"pair": "V2–V2", "distance_Å": 2.96, "neighbours": 1, "J_meV": 1.2}, {"pair": "V2–V2", "distance_Å": 3.0, "neighbours": 2, "J_meV": 7.4}, {"pair": "V2–V2", "distance_Å": 3.11, "neighbours": 1, "J_meV": 10.8}, {"pair": "V2–V2", "distance_Å": 4.21, "neighbours": 2, "J_meV": 6.9}, {"pair": "V1–V1", "distance_Å": 3.02, "neighbours": 1, "J_meV": 3.1}, {"pair": "V1–V1", "distance_Å": 3.06, "neighbours": 1, "J_meV": 19.4}, {"pair": "V1–V1", "distance_Å": 5.24, "neighbours": 2, "J_meV": 7.4}, {"pair": "V1–V2", "distance_Å": 3.05, "neighbours": 4, "J_meV": 10.8}, {"pair": "V1–V2", "distance_Å": 4.27, "neighbours": 2, "J_meV": 5.2}, {"pair": "V1–V2", "distance_Å": 4.27, "neighbours": 4, "J_meV": 3.2}]}, "structure": {"cell": {"a": 4.286, "b": 12.869, "c": 6.072}, "sites": [["V", "4k", 0, 0, 0.2484], ["V", "8n", 0, 0.3316, 0.2437], ["Mo", "4i", 0, 0.1645, 0], ["Rh", "2b", 0.5, 0, 0], ["Rh", "2c", 0.5, 0, 0.5], ["Rh", "4j", 0, 0.1682, 0.5]], "relaxed_in": "r²SCAN", "starting_structure": "a calculated one from the Alexandria database"}, "ground_state": {"method": "r²SCAN", "program": "dft", "energy_above_hull_meV_per_atom": 81, "magnetic_order": "ferromagnetic"}, "notes_on_the_results": {"notes": ["In this calculation it is a metal. The moments on Mo (0.44 μB), Rh1 (0.33 μB), Rh2 (0.33 μB) and Rh3 (0.23 μB) count as induced, and not as spins. Induced moments are by Hirshfeld's partitioning.", "All of one atom's couplings add up to: V1 +129, V2 +107 meV. The model fades them out between 12 and 24 Å, and each sum is of the faded ones, though the chief couplings are given whole. Couplings that aren't listed change these sums markedly.", "In the model this order is stable against every small turn, so no spiral, canting or other order lies lower.", "Pairs with the small moments of V2 carry 85% of the couplings. Such moments change their size as they turn, which the model leaves out, so the temperatures are rough.", "The magnons are from linear spin-wave theory without anisotropy. Their stiffness is the geometric mean of three principal values that run from 870 to 1100 meV Å². The higher magnons would be broadened by the electrons' spin flips.", "The response is on a k-mesh of 576 points, with a smearing of 0.1 eV.", "A metal's distant couplings converge slowly. In our test on 142 metals of up to 16 atoms, by the force theorem, a k-mesh 1.5 times as fine, with the couplings faded out by 36 Å, changed the mean-field temperature by a median 1%. It changed those stiffnesses and magnon speeds that we would give as values by a median 3%, and one in ten by over 14%, and it reversed the order's stability against small turns in 9 of the metals."]}, "run_times": {"this_property": ["r²SCAN single point (12 atoms, 120 k-points, spin-polarised, light settings): 14 s on 4 vCPUs (Intel Xeon).", "r²SCAN single point with exchange couplings (12 atoms, 576 k-points, spin-polarised): 7.8 min on 16 vCPUs (Intel Xeon).", "UppASD, classical Heisenberg Monte Carlo temperature scan with the model's ground state and spin waves (6 spins and 6,306 couplings per cell, supercells of some thousands of spins): 8.1 min on 4 vCPUs (Intel Xeon).", "Together these used 2.6 vCPU-hours."]}}